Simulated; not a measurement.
{"formula": "Ba4CaMn2MoO12", "space_group": "R3m", "property": "magnetic ordering temperature, exchange couplings and magnons", "method": {"name": "r²SCAN+U (U = 1.7 eV on Mn and 2.7 eV on Mo) fit to collinear orders' energies, with a classical Monte Carlo", "program": "The DFT code and UppASD 6.0.2", "known_error": "On oxides and fluorides with a U it was mostly too low, and came within a quarter of the measured ordering temperature for 7 of 9 in our first test but only 1 of 11 in a second, where it gave 0.1 to 2 times the measured one, and it was far too high for a ferromagnetic iodide."}, "notes": ["These values belong to the calculated collinear order, which may well not be the real one, and another order would have others.", "The couplings are from the energies of collinear orders, with the relaxed crystal held. 12 runs were made, in cells of up to 40 atoms. The k-meshes have 16 to 32 points.", "The model leaves out anisotropy, which can hold a collinear order against a small gain.", "The Curie–Weiss temperature is much rougher than an ordering temperature, and can have the wrong sign where couplings compete.", "A coupling's neighbours are the number of such pairs that an atom of its first site has, on average.", "With the same couplings, quantum spins S would have mean-field and Curie–Weiss temperatures (S + 1)/S times as large as these classical ones.", "With a U the couplings and magnons may still be too strong. Classical spins order too low, which can hide that in the temperature.", "An element's sites are numbered as they come in the structure.", "The remaining notes are on the crystal's structure and ground state.", "In our tests on oxides, the gap in r²SCAN with a U missed measured ones by 0.5 eV on average, and was about as often too wide as too narrow.", "r²SCAN+U can choose the wrong magnetic order, or give one to a crystal that really has none."], "caution": "Some of these results are doubtful; see the notes after them.", "values": {"neel_temperature_K": null, "mean_field_temperature_K": null, "curie_weiss_temperature_K": -63, "model_keeps_the_order": false, "magnon_bandwidth_meV": null, "mean_spins_with_what_they_induce_μB": {"Mn1": 3.0, "Mn2": 3.0}, "chief_couplings": [{"pair": "Mn1–Mn2", "distance_Å": 2.51, "neighbours": 1, "spins": "opposed", "J_meV": -13.4}, {"pair": "Mn1–Mn2", "distance_Å": 6.37, "neighbours": 6, "spins": "33% opposed", "J_meV": -0.03}, {"pair": "Mn1–Mn2", "distance_Å": 7.95, "neighbours": 3, "spins": "67% opposed", "J_meV": -0.03}, {"pair": "Mn1–Mn1", "distance_Å": 5.85, "neighbours": 6, "spins": "67% opposed", "J_meV": -0.6}, {"pair": "Mn2–Mn2", "distance_Å": 5.85, "neighbours": 6, "spins": "67% opposed", "J_meV": -0.28}]}, "structure": {"cell": {"a": 5.85, "c": 29.124}, "sites": [["Ba", "3a", 0, 0, 0], ["Ba", "3a", 0, 0, 0.1431], ["Ba", "3a", 0, 0, 0.4052], ["Ba", "3a", 0, 0, 0.5727], ["Ca", "3a", 0, 0, 0.2801], ["Mn", "3a", 0, 0, 0.6873], ["Mn", "3a", 0, 0, 0.7736], ["Mo", "3a", 0, 0, 0.8651], ["O", "9b", 0.1469, 0.8531, 0.7344], ["O", "9b", 0.1581, 0.8419, 0.8947], ["O", "9b", 0.182, 0.818, 0.32], ["O", "9b", 0.1882, 0.8118, 0.4832]], "relaxed_in": "r²SCAN+U (U = 1.7 eV on Mn and 2.7 eV on Mo)", "starting_structure": "a calculated one from the Materials Project"}, "ground_state": {"method": "r²SCAN+U", "program": "dft", "energy_above_hull_meV_per_atom": 11, "magnetic_order": "antiferromagnetic"}, "notes_on_the_results": {"notes": ["They are fitted to E = −Σ J e·e over pairs of unit vectors, so a positive J favours parallel spins. There are 5 couplings, out to 7.9 Å, which take in those of longer bonds. The fit misses the energies by 0.01 meV per spin, where those energies span 15 meV per spin.", "All of one atom's couplings add up to: Mn1 +14.5, Mn2 +13.9 meV. In such a sum each counts as positive where it favours this order. In the model, parallel spins lie 15 meV per spin above this order, with the structure held.", "Cooled in UppASD, the model ends in a spiral or canted state, 0.18 meV per spin below this order. That gain is 2.5% of the cooled state's energy. In that state the Mn1–Mn1 pairs at 5.85 Å that are parallel in this order have a mean cosine of −0.50, and the Mn1–Mn1 pairs at 5.85 Å that are opposed in this order have a mean cosine of −0.50.", "In a classical Monte Carlo (UppASD) the cooled state orders at 2.9 K, against 56 K in mean field. Since that state isn't the collinear order that was calculated, neither of its temperatures is given as a value. In one direction its order has next to no stiffness, since its layers or chains are hardly coupled or since couplings cancel, and a lone layer or chain of such spins never quite orders. So the Monte Carlo's figure is only an estimate: the temperature at which the order spreads across the finite sample that was simulated, or across one of its layers. Whether and where the real crystal orders would depend on its anisotropy and on quantum fluctuations, which are left out."]}, "run_times": {"this_property": ["r²SCAN+U single point, 7 runs (40 atoms, 16 k-points, spin-polarised): 21 to 27 s each on 16 vCPUs (AMD EPYC), summing to 2.9 min.", "r²SCAN+U single point, 5 runs (spin-polarised): from 20 s (20 atoms, 32 k-points) to 52 s (40 atoms, 16 k-points) on 4 vCPUs (AMD EPYC), summing to 3.1 min.", "UppASD, classical Heisenberg Monte Carlo temperature scan with the model's ground state (4 spins and 32 couplings per cell, supercells of some thousands of spins): 30 s on 16 vCPUs (Intel Xeon).", "Together these used 66 vCPU-minutes."]}}